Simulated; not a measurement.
{"step": "TiCpCl3* + H* → TiCl3* + CpH*", "abbreviations": {"CpH": "cyclopentadiene, C5H6", "Cp": "cyclopentadienyl, C5H5"}, "face": "Ti₅Si₃(0001)", "about": "Part of a network of reactions for the thermal atomic layer deposition of Ti5Si3 on itself. The slab was cut from the crystal at rev-vdW-DF2's lattice (a = 7.444, c = 5.105 Å), and is 7.7 Å thick, with its lowest 53% of atoms held and Si and Ti outermost. In rev-vdW-DF2 it had the lowest surface energy of 13 endings of 3 low-index faces that aren't polar, each in its smallest cell, at chemical potentials midway between those of the film's equilibria with its two neighbouring solids. It's a magnet in rev-vdW-DF2, with up to 0.3 μB on an atom, and the learned potentials that proposed its structures take no spin. In rev-vdW-DF2's tests of this slab with Cl, CO and an adatom, a finer k-mesh than the energies' moved an energy of adsorption by up to 0.005 eV (0.2%), and more held layers by 0.08 eV (3.8%), where the percentages are of those energies' mean size. The moments lie in the slab's held underside, and the calculated crystal has none. They vary by a few μB a cell with the method and the k-mesh, at little cost in energy. r²SCAN+rVV10 would make the clean slab a stronger magnet, and 10 meV an atom lower than without spin, but that state isn't used.", "method": "Plane-wave PAW DFT in our DFT code. rev-vdW-DF2 made the structures and vibrations, from starts that learned potentials proposed, and r²SCAN+rVV10, optB88-vdW and RPBE are single points on those structures. optB88-vdW is close kin to rev-vdW-DF2, so their agreement shows little, and RPBE has no dispersion, so it binds large fragments too weakly. A star marks what is adsorbed. Each fragment is alone in its cell on a clean face, where a film that grows is crowded and rough. Energies are electronic, with no zero-point energy unless they say so. The slab is Ti54Si36, with its lowest 48 atoms held, in a cell of 1.44 nm² by 27.5 Å, with a dipole correction. Its k-mesh is 2×2 shifted for structures and 3×3 shifted for energies, which are extrapolated from a Gaussian smearing of 0.2 eV. Each energy had a search for lower electronic states. rev-vdW-DF2's also tested for a magnet, and the other methods have spin only where it found one. Wavenumbers are with the slab held still, so by the reduced mass the stretch of a bond to one of its atoms is too low, by up to about half where that atom is much the lighter. Reactants and products are each at their lowest found, and apart, from runs that aren't among those timed here. For a metal complex that any cycle doses, a whole silane, H2, O2, O3 and N2O, that is only among the forms in which it lands from the gas. Atoms count as bonded within 1.22 times the sum of their covalent radii plus 0.1 Å, and hollows of different stacking aren't told apart.", "search": "The learned potential PET-MAD began 64 scans, and refined the lowest, which it also tried at 24 other places. Another learned potential climbed from 32 copies of the lowest tops. DFT tried 2 of the lowest paths, and a lower one may exist. Moves between sites and conformers are taken to be faster than the step. One calculator jumped between all these structures, which is the likely cause of any warning on its trajectory's energy.", "known_errors": ["Against 15 barriers of small molecules on Ru, Rh, Ir and NiAl, derived from measurements (three are those of functionals that match molecular beams, one of them RPBE), the mean absolute error was 0.41 eV (46% of the mean size) in rev-vdW-DF2, 0.50 (55%) in r²SCAN+rVV10, 0.35 (39%) in optB88-vdW and 0.16 (18%) in RPBE. On average rev-vdW-DF2 put the 7 from the gas 0.56 eV (77%) too low, the 5 splittings on the surface 0.29 eV (31%) too low and the 3 recombinations 0.28 eV (22%) too high. In rev-vdW-DF2, 29 differences between them of over 0.2 eV (0.87 on average) were 58% off, and 86% had the right sign. So rev-vdW-DF2 missed our pass mark (0.2 eV and 25%, with differences under 50% off and 85% right in sign). RPBE met it. Trends between faces are barely tested. No measured case had a halogen, a precursor or a large ligand, or was on Mo or a silicide.", "In all 26 whole reactions that were checked against tabulated enthalpies (of metal halides, carbonyls and RuO₄), all four methods put the way from the gaseous precursor to the film too far uphill, by a mean 1.6 to 1.9 eV a molecule (47% to 57% of the mean size). Their spread doesn't show this error, and how it's shared among the steps is unknown.", "A random 162 steps were searched again on PET-MAD alone, about three times as hard and from another seed. In rev-vdW-DF2 its top was over 0.1 eV lower (about 14% of a typical barrier) in 24, and that much higher in 11. Only 10 of the lower ones were converged saddles that lead to the products, and those were at most 0.5 eV lower.", "As a test of the program alone, VASP made r²SCAN+rVV10 single points on the same structures for 1099 steps of smaller fragments without spin. Its barriers differed from our DFT code's by a mean 0.004 eV (0.6% of their mean size), and by at most 0.03."], "outcome": "The top is a saddle that was converged on DFT's forces, with a negative curvature along its mode. DFT relaxations from its two sides gave the structures before and after it. Those could stop at 0.05 eV/Å, so either may be a shelf and no true minimum. It's the highest point of a path of several stages, not all of which DFT followed. The reactants are still whole on both sides of this saddle, so it only changes how they're bound. ", "reaction_energy_eV": {"rev-vdW-DF2": -0.5, "r²SCAN+rVV10": -0.42, "optB88-vdW": -0.27, "RPBE": 0.08, "range": "0.58 eV, 183% of their mean size (0.23 eV without RPBE)", "signs": "differ, but only by RPBE's"}, "in_rev-vdW-DF2": {"apart": {"TiCpCl3*": "Ti to 2 Ti; Cl to 1 Ti (×3)", "H*": "H to 3 Ti", "TiCl3*": "Ti to 3 Si and 4 Ti; Cl to 1 Ti (×3)", "CpH*": "C to 2 Ti (×2); C to 1 Ti (×2); C to 1 Si and 1 Ti; H to 1 Ti"}, "along_the_path": {"before": {"eV_against_the_top_on_the_structures_mesh": -1.04, "parting_Ti1–C2_Å": 2.36, "forming_C10–H15_Å": 3.98, "bonded": "Ti to 2 Ti; H to 1 Ti; Cl to 1 Ti (×2); H to 1 Si and 2 Ti"}, "top": {"eV_against_the_top_on_the_structures_mesh": 0.0, "parting_Ti1–C2_Å": 2.26, "forming_C10–H15_Å": 3.73, "bonded": "Ti to 1 Si and 2 Ti; C to 1 Ti; Cl to 1 Ti (×2); H to 1 Si and 2 Ti"}, "after": {"eV_against_the_top_on_the_structures_mesh": -0.11, "parting_Ti1–C2_Å": 2.36, "forming_C10–H15_Å": 3.61, "bonded": "Ti to 1 Si and 2 Ti; C to 1 Ti; Cl to 1 Ti (×2); H to 1 Si and 2 Ti"}}, "at_the_top": {"bonds_to_the_slab_Å": {"Ti1–Ti(s)": [3.0, 3.05], "Ti1–Si(s)": [3.04], "C8–Ti(s)": [2.44], "Cl12–Ti(s)": [2.46], "Cl14–Ti(s)": [2.41], "H15–Si(s)": [1.7], "H15–Ti(s)": [1.88, 1.91]}, "own_bonds_Å": {"Ti1–C2": 2.26, "C2–C4": 1.44, "C4–C6": 1.39, "C6–C8": 1.43, "C2–C10": 1.42, "C8–C10": 1.42, "Ti1–Cl12": 2.37, "Ti1–Cl13": 2.26, "Ti1–Cl14": 2.36}, "bader_charge_e": -1.47, "bader_charges_e": {"Ti1": 1.46, "C2": -0.27, "C4": -0.07, "C6": -0.06, "C8": -0.25, "C10": -0.1, "Cl12": -0.63, "Cl13": -0.57, "Cl14": -0.64}, "work_function_eV": {"clean": 4.54, "with_it": 4.71}, "d_band_centre_of_the_bonded_atoms_when_clean_eV": 1.02, "moment_of_the_cell_μB": {"clean": 2.07, "with_it": 2.65}, "largest_move_of_a_slab_atom_Å": 0.32, "wavenumbers_cm-1": "107i 44 55 61 64 72 89 123 132 146 160 189 216 231 257 291 335 369 584 602 652 725 738 740 815 820 846 872 982 993 1033 1049 1097 1109 1230 1298 1328 1345 1393 1419 3035 3063 3126 3146 3155", "structure_Å": "Ti1 0.00 0.00 2.49; C2 -0.30 -1.72 3.93; H3 -0.72 -1.06 4.69; C4 1.05 -2.22 3.90; H5 1.88 -1.84 4.50; C6 1.10 -3.29 3.01; H7 1.98 -3.90 2.78; C8 -0.21 -3.48 2.46; H9 -0.57 -4.40 1.99; C10 -1.07 -2.51 3.03; H11 -2.14 -2.46 2.89; Cl12 -2.35 0.23 2.33; Cl13 0.10 1.95 3.62; Cl14 2.34 0.02 2.23; H15 -3.30 -1.16 0.37; Ti(s) -1.72 -0.17 -0.02; Ti(s) 1.59 -0.17 -0.05; Si(s) -0.05 1.78 0.02; Ti(s) -0.06 -2.87 0.10; Ti(s) -4.40 -1.07 -1.16; Si(s) -2.57 -2.61 -0.15"}}, "notes": ["TiCpCl3* is taken as it lands from the gas, with no full bond from its Ti to the slab. A form with one may be much lower, and may be the one in which it lands on another face."], "doubts": ["Some of these results are doubtful; see the notes after them."], "notes_on_the_results": {"doubts": ["TiCpCl3* has no spin in r²SCAN+rVV10, which would make the slab a stronger magnet. Its energy includes rev-vdW-DF2's change with spin less the clean slab's, of -0.01 eV.", "TiCpCl3* had the program's warning on its electronic state: unconfirmed state.", "H* has no spin in r²SCAN+rVV10, which would make the slab a stronger magnet. Its energy includes rev-vdW-DF2's change with spin less the clean slab's, of -0.03 eV.", "H* had the program's warning on its electronic state: changed order, unconfirmed state.", "TiCl3* has no spin in r²SCAN+rVV10, which would make the slab a stronger magnet. Its energy includes rev-vdW-DF2's change with spin less the clean slab's, of -0.03 eV.", "TiCl3* had the program's warning on its electronic state: changed order, unconfirmed state.", "CpH* has no spin in r²SCAN+rVV10, which would make the slab a stronger magnet. Its energy includes rev-vdW-DF2's change with spin less the clean slab's, of -0.01 eV.", "CpH* had the program's warning on its electronic state: unconfirmed state.", "The top has no spin in r²SCAN+rVV10, which would make the slab a stronger magnet. Its energy includes rev-vdW-DF2's change with spin less the clean slab's, of -0.02 eV.", "The top had the program's warning on its electronic state: unconfirmed state."]}, "run_times": ["a search for a fragment's poses with the learned potential PET-MAD (104 atoms): 1,333 s on 16 vCPUs (AMD EPYC).", "a search for a step's saddles with the learned potential PET-MAD, 2 runs (105 atoms): 6,268 to 7,811 s each on 16 vCPUs (Intel Xeon).", "rev-vdW-DF2 search for a saddle and its ends in our DFT code, with the learned potential PET-MAD choosing the steps (105 atoms): 4,384 s on 16 vCPUs (AMD EPYC).", "rev-vdW-DF2 relaxation of a slab in our DFT code (90 atoms): 360 s on 16 vCPUs (AMD EPYC).", "rev-vdW-DF2 single point on a slab in our DFT code, with a search for lower electronic states, 4 runs (90 to 105 atoms): 103 to 3,225 s each on 16 vCPUs (AMD EPYC, Intel Xeon).", "r²SCAN+rVV10 single point on a slab in our DFT code, with a search for lower electronic states, 2 runs (90 to 105 atoms): 168 to 417 s each on 16 vCPUs (AMD EPYC, Intel Xeon).", "optB88-vdW single point on a slab in our DFT code, with a search for lower electronic states (90 atoms): 2,312 s on 16 vCPUs (Intel Xeon).", "RPBE single point on a slab in our DFT code, with a search for lower electronic states (90 atoms): 973 s on 16 vCPUs (AMD EPYC).", "searches for saddles and their ends with a learned potential, and not DFT (105 atoms): 43 s on one shared H100.", "rev-vdW-DF2 single point on a slab in our DFT code, with a search for lower electronic states (105 atoms): 1,449 s on 32 vCPUs (AMD EPYC).", "optB88-vdW single point on a slab in our DFT code, with a search for lower electronic states (105 atoms): 1,051 s on 32 vCPUs (AMD EPYC).", "RPBE single point on a slab in our DFT code, with a search for lower electronic states (105 atoms): 714 s on 32 vCPUs (AMD EPYC).", "rev-vdW-DF2 force constants of an adsorbate by finite differences in our DFT code, 3 runs (105 atoms): 1,645 to 2,894 s each on 16 vCPUs (AMD EPYC, Intel Xeon)."]}